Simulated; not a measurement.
{"what": "The passage of one Hf atom through monolayer 1T-HfS₂ with one S vacancy in the upper face.", "series": ["Metals through monolayer 1T-HfS₂ with one S vacancy in the upper face (the metal changes)", "Hf through openings in monolayer 1T-HfS₂ (the opening changes)", "Hf through sheets with one chalcogen vacancy in the upper face (the sheet changes)"], "method": "Plane-wave PAW DFT in our DFT code, with a smooth cutoff about 330 eV, Gaussian smearing of 0.01 eV, a dipole correction and a search for lower electronic states at each minimum and top. Structures, and every value that names no other method, are from r²SCAN+rVV10 on Γ alone, at its own lattice constant. The values of HSE06+rVV10, rev-vdW-DF2, RPBE are single points at those structures, and not their own minima or saddles. HSE06's rVV10 has our DFT code's own fitted damping. RPBE has no dispersion. Each value under energies includes the change that r²SCAN+rVV10 gave on a Γ-centred 3×3 k-mesh. The periodic cell is neutral, with one guest, and the sheet free-standing, with no substrate, metal film or field. Energies are static, with no zero-point or thermal terms, and with collinear spin and no spin–orbit coupling.", "search": "The learned potential PET-MAD-S 1.6 proposed the structures: it dropped the atom on up to ten spots of each face (or of one, where they're alike) and put it at 16 random places in the sheet, all within 2.7 Å of the defect's middle, and relaxed 14 ways through, of which 3 had their minima relaxed in DFT. The minima and tops given here were then relaxed in r²SCAN+rVV10, with every atom free and the cell fixed, the tops by a climbing elastic band. The atom was also dropped into the widest channel in r²SCAN+rVV10 itself. The path is the lowest over all those hops, which may be joined through copies by symmetry. Hops that looked far lower than the highest weren't climbed. No path was tried on which the atom stays behind in place of one of the sheet's, so a lower route may exist.", "lab_check": "The barriers are unchecked, as we found no measured one for a metal's passage through a known opening. Against related measurements, mostly on supported sheets or bulk crystals, r²SCAN+rVV10 missed two of our marks. Taking a top under the free atom's energy plus 0.3 eV as passable, it gave 4 of 5 reported outcomes (3 of them inferred with DFT's help), but not the only one that was blocked, Au at bilayer silica. For K on graphene it gave a binding 46% (0.46 eV) stronger, and a height just over 7% lower, than those on graphite, against marks of 25% and 7%. It met our marks on 6 bond lengths in graphene's holes (1.2% off on average; 4 are EXAFS fits of N-doped carbon powders) and on adatoms' sites and magnetism (5 of 6 right, but not Co's site).", "known_errors": "The search can miss a lower path or minimum. A second one, with other random starts and twice the effort, moved 5 of 58 random cases' barriers by over 0.1 eV: one down by 0.4 eV (53%), and four up by 8 to 14%. Another learned potential led DFT to a barrier over 0.1 eV lower in 2 of 27 (by 4 to 5%), and to such a deeper minimum in 1 of 28 (by 7% of its binding). Cells about twice as large moved 10 barriers by 0.05 eV on average (1.5% of their mean, but 45% of the smallest), and their binding energies by up to 7%, though the cases that depend most on the k-mesh weren't among them. In 4 cases VASP, on the same structures, differed by up to 0.02 eV in the barrier (at most 8%) and up to 0.13 eV in the binding energy (29% of that one).", "definitions": "A minimum counts if the guest has pulled none of the sheet's atoms from its place and lies within 3.5 Å of the defect's axis, or else only where no other was found. A landing is the lowest such one that an atom dropped from that side relaxed into, which can lie within the sheet, or at which the proposed paths stopped at over 1.9 Å from the middle on that side, if the way from there has the same top. A barrier is the path's top over that landing, so it leaves out the energy to get away again afterwards. The binding energy is the free atom's and the empty sheet's, less that of the deepest minimum that counts, which needn't lie on the path. A height is over the sheet's middle plane, as that lies about the atom. The solid metal is hcp Hf.", "empty_sheet": {"cell": "Hf16S31", "unstrained_lattice_constant_A": 3.633, "faces_are_alike": false, "widest_straight_channel_radius_to_the_nuclei_A": 2.03, "cell_moment_muB": {"r²SCAN+rVV10": 0.0, "HSE06+rVV10": 0.0, "rev-vdW-DF2": 0.0, "RPBE": 0.0}, "highest_filled_and_lowest_empty_level_from_the_upper_vacuum_eV": {"r²SCAN+rVV10": [-5.13, -4.97], "HSE06+rVV10": [-5.17, -4.81]}, "about": "This is the lowest form that was found from starts near the plain cut. One whose atoms have hopped to other sites could be lower.", "largest_move_as_the_opening_relaxed_A": 0.41}, "free_atom_moment_muB": {"r²SCAN+rVV10": 2.0, "HSE06+rVV10": 2.0, "rev-vdW-DF2": 2.0, "RPBE": 2.0}, "energies": {"barrier_from_above_eV": {"r²SCAN+rVV10": 2.34, "HSE06+rVV10": 2.44, "rev-vdW-DF2": 2.13, "RPBE": 2.2}, "barrier_from_below_eV": {"r²SCAN+rVV10": 2.67, "HSE06+rVV10": 2.85, "rev-vdW-DF2": 2.4, "RPBE": 2.45}, "binding_energy_eV": {"r²SCAN+rVV10": 5.39, "HSE06+rVV10": 5.52, "rev-vdW-DF2": 5.29, "RPBE": 4.61}, "top_over_the_free_atom_eV": {"r²SCAN+rVV10": -2.72, "HSE06+rVV10": -2.67, "rev-vdW-DF2": -2.89, "RPBE": -2.16}, "deepest_minimum_over_the_solid_metal_eV": {"r²SCAN+rVV10": 1.29}, "top_over_the_solid_metal_eV": {"r²SCAN+rVV10": 3.96}, "deepest_minimum_over_an_adatom_on_the_perfect_sheet_eV": {"r²SCAN+rVV10": -0.62, "HSE06+rVV10": -0.85, "rev-vdW-DF2": -0.38, "RPBE": -0.42}, "top_over_an_adatom_on_the_perfect_sheet_eV": {"r²SCAN+rVV10": 2.05, "HSE06+rVV10": 2.0, "rev-vdW-DF2": 2.02, "RPBE": 2.03}}, "rates": {"about": "log₁₀ of the passages a second of an atom at the upper landing, by Arrhenius's law with an assumed, and not calculated, attempt frequency of 10¹³ per second. It leaves out getting away on the far side, and the atom's leaving by easier ways.", "at_100_C": {"r²SCAN+rVV10": -18.6, "HSE06+rVV10": -20.0, "rev-vdW-DF2": -15.8, "RPBE": -16.7, "spread_in_decades": 4.2}, "at_400_C": {"r²SCAN+rVV10": -4.5, "HSE06+rVV10": -5.3, "rev-vdW-DF2": -2.9, "RPBE": -3.5, "spread_in_decades": 2.3}}, "landing_from_above": {"height_A": 2.25, "nearest_neighbours_A": {"S": [2.43, 2.43], "Hf": [2.94, 2.96, 3.44]}, "guest_hirshfeld_moment_muB": 0.0, "guest_bader_charge_e": 0.87, "largest_move_of_a_sheet_atom_A": 0.5, "cell_moment_muB": {"r²SCAN+rVV10": 0.0, "HSE06+rVV10": 0.0, "rev-vdW-DF2": 0.0, "RPBE": 0.0}, "highest_filled_and_lowest_empty_level_from_the_upper_vacuum_eV": {"r²SCAN+rVV10": [-4.95, -4.54], "HSE06+rVV10": [-5.04, -4.38]}}, "landing_from_below": {"height_A": -2.16, "nearest_neighbours_A": {"S": [2.39, 2.39, 2.39], "Hf": [3.02, 3.03, 3.03]}, "guest_hirshfeld_moment_muB": 0.0, "guest_bader_charge_e": 1.17, "largest_move_of_a_sheet_atom_A": 0.32, "cell_moment_muB": {"r²SCAN+rVV10": 0.0, "HSE06+rVV10": 0.0, "rev-vdW-DF2": 0.0, "RPBE": 0.0}, "highest_filled_and_lowest_empty_level_from_the_upper_vacuum_eV": {"r²SCAN+rVV10": [-5.57, -5.15], "HSE06+rVV10": [-5.71, -5.01]}}, "top_of_the_path": {"height_A": -1.29, "nearest_neighbours_A": {"S": [2.33, 2.51, 2.56], "Hf": [2.98, 3.02, 3.5, 3.51]}, "guest_hirshfeld_moment_muB": 0.03, "guest_bader_charge_e": 1.4, "sheet_bonds_opened": ["Hf–S from 2.51 to 4.16 Å", "Hf–S from 2.51 to 4.05 Å"], "largest_move_of_a_sheet_atom_A": 1.5, "cell_moment_muB": {"r²SCAN+rVV10": 0.0, "HSE06+rVV10": 0.0, "rev-vdW-DF2": 0.0, "RPBE": 0.0}, "about_the_moments": "On the finer k-mesh r²SCAN+rVV10 gives the cell 0.22 μB, so these moments, and the splitting of any levels, come partly from the coarser one.", "highest_filled_and_lowest_empty_level_from_the_upper_vacuum_eV": {"r²SCAN+rVV10": [-5.16, -4.98], "HSE06+rVV10": [-5.23, -4.84]}, "energy_of_bending_the_sheet_alone_eV": 4.84}, "lower_minimum_away_from_the_opening": {"under_the_deepest_that_counts_eV": 0.11, "height_A": -2.42, "from_the_axis_A": 3.69, "nearest_neighbours_A": {"S": [2.38, 2.4, 2.4], "Hf": [3.0, 3.1, 3.12]}}, "path": {"about": "From above to below, in r²SCAN+rVV10, without the finer mesh. Energies count from the landing from above, and the images' include the smearing's entropy.", "steps": [{"minimum_eV": 0.0, "height_A": 2.25, "nearest_neighbours_A": {"S": [2.43, 2.43], "Hf": [2.94, 2.96, 3.44]}}, {"hop": "climbed", "top_eV": 0.93, "images_height_A": [2.25, 1.64, 1.49, 1.44, 1.33, 0.8, 0.4, 0.1, -0.07], "images_eV": [0.0, 0.2, 0.23, 0.12, 0.6, 0.93, 0.72, 0.64, 0.58], "images_cell_moment_muB": [0.0, 0.0, 0.0, 0.0, 0.0, 0.0, 0.0, 0.0, 2.0], "its_dips_relaxed": [{"minimum_eV": 0.09, "height_A": 1.45, "nearest_neighbours_A": {"S": [2.45, 2.55, 2.69, 2.76], "Hf": [2.91, 3.04, 3.19]}}]}, {"minimum_eV": 0.58, "height_A": -0.07, "nearest_neighbours_A": {"S": [2.44, 2.47, 2.51, 2.6, 2.75], "Hf": [3.0, 3.46, 3.57, 3.58]}}, {"hop": "climbed", "images_height_A": [-0.07, -0.02, 0.42, 0.13, -0.83, -0.94, -1.29, -1.92, -2.16], "images_eV": [0.58, 0.84, 1.02, 1.88, 1.79, 1.84, 2.11, 0.48, -0.46], "images_cell_moment_muB": [2.0, 0.0, 0.0, 2.0, 0.0, 0.0, 0.0, 0.0, 0.0], "its_dips_relaxed": [{"minimum_eV": 1.78, "height_A": -0.87, "nearest_neighbours_A": {"S": [2.35, 2.51, 2.54, 2.65], "Hf": [2.88, 3.0, 3.37, 3.51]}}]}, {"minimum_eV": -0.46, "height_A": -2.16, "nearest_neighbours_A": {"S": [2.39, 2.39, 2.39], "Hf": [3.02, 3.03, 3.03]}}], "crosses_this_far_from_the_axis_A": 1.8, "higher_paths_tops_eV": [2.14]}, "structures": {"about": "Cartesian positions in Å, from r²SCAN+rVV10, of the guest and of 24 of the sheet's atoms about its way.", "cell": [[14.533, 0.0, 0.0], [-7.267, 12.586, 0.0], [0.0, 0.0, 17.0]], "empty": ["Hf -2.09 1.21 -0.27", "S -1.76 -1.01 -1.39", "Hf -3.67 4.26 0.06", "S -1.82 3.06 1.38", "S -3.79 2.19 -1.58", "Hf 0.00 -2.41 -0.27", "S 1.74 -3.10 1.38", "S 0.00 -4.37 -1.58", "Hf 2.09 1.21 -0.27", "S 3.56 0.04 1.38", "S 1.76 -1.01 -1.39", "Hf 0.00 4.20 0.01", "S 1.82 3.06 1.38", "S 0.00 2.03 -1.39", "S -1.83 5.25 -1.41", "Hf 3.64 -2.10 0.01", "Hf 5.52 1.04 0.06", "Hf 3.67 4.26 0.06", "S 3.79 2.19 -1.58", "S 1.83 5.25 -1.41", "Hf -5.52 1.04 0.06", "S -3.56 0.04 1.38", "Hf -3.64 -2.10 0.01", "S -1.74 -3.10 1.38"], "landing_from_above": ["Hf 0.00 1.47 1.97", "Hf -1.75 1.11 -0.39", "S -1.79 -1.10 -1.54", "Hf -3.62 4.17 0.05", "S -1.75 3.05 1.42", "S -3.74 2.20 -1.47", "Hf 0.00 -2.26 -0.19", "S 1.74 -3.05 1.42", "S 0.00 -4.32 -1.42", "Hf 1.75 1.11 -0.38", "S 3.43 0.05 1.35", "S 1.79 -1.10 -1.54", "Hf 0.00 4.14 -0.20", "S 1.76 3.06 1.43", "S 0.00 2.19 -1.87", "S -1.88 5.28 -1.43", "Hf 3.64 -2.07 0.00", "Hf 5.42 1.06 0.07", "Hf 3.62 4.17 0.05", "S 3.74 2.19 -1.47", "S 1.88 5.28 -1.43", "Hf -5.42 1.06 0.07", "S -3.43 0.05 1.34", "Hf -3.64 -2.07 0.00", "S -1.74 -3.05 1.42"], "landing_from_below": ["Hf 0.00 0.00 -2.27", "Hf -1.92 1.11 -0.21", "S -1.98 -1.14 -1.58", "Hf -3.62 4.22 0.04", "S -1.81 3.04 1.41", "S -3.68 2.13 -1.52", "Hf 0.00 -2.21 -0.21", "S 1.73 -3.09 1.41", "S 0.00 -4.25 -1.52", "Hf 1.92 1.11 -0.21", "S 3.54 0.05 1.41", "S 1.98 -1.14 -1.58", "Hf 0.00 4.20 0.02", "S 1.81 3.04 1.41", "S 0.00 2.29 -1.58", "S -1.83 5.28 -1.40", "Hf 3.63 -2.10 0.02", "Hf 5.46 1.02 0.04", "Hf 3.62 4.22 0.04", "S 3.68 2.13 -1.52", "S 1.83 5.28 -1.40", "Hf -5.46 1.02 0.04", "S -3.54 0.05 1.41", "Hf -3.63 -2.10 0.02", "S -1.73 -3.09 1.41"], "top_of_the_path": ["Hf -0.06 0.79 -1.50", "Hf -2.85 0.90 -0.46", "S -1.74 -1.14 -1.32", "Hf -3.65 4.17 -0.29", "S -1.60 2.66 0.61", "S -4.20 2.28 -1.85", "Hf 0.04 -2.41 -0.07", "S 1.79 -3.20 1.54", "S 0.03 -4.31 -1.45", "Hf 2.25 1.22 0.39", "S 3.74 -0.11 1.78", "S 1.78 -0.86 -1.08", "Hf 0.10 4.15 -0.57", "S 1.69 3.34 1.38", "S 0.13 2.79 -2.68", "S -1.87 5.35 -1.66", "Hf 3.68 -2.08 0.20", "Hf 5.56 1.06 0.27", "Hf 3.72 4.26 0.11", "S 3.70 2.10 -1.28", "S 2.09 5.32 -1.56", "Hf -5.71 1.07 0.15", "S -3.77 -0.06 1.58", "Hf -3.64 -2.19 0.25", "S -1.70 -3.14 1.57"]}, "run_times": ["relaxation with r²SCAN+rVV10 in our DFT code (3 atoms): 8 s on 8 vCPUs (AMD EPYC).", "starting structures, relaxed by the learned potential PET-MAD-S 1.6 (47 atoms): 39 s on 4 vCPUs (AMD EPYC).", "r²SCAN+rVV10 relaxations in our DFT code, with searches for lower electronic states, 33 runs (47 to 48 atoms): 51 to 1,486 s each on 16 vCPUs (AMD EPYC, AMD EPYC 9755, Intel Xeon).", "a search for resting places and paths, by the learned potential PET-MAD-S 1.6 (48 atoms): 850 s on 8 vCPUs (AMD EPYC).", "r²SCAN+rVV10 climbing elastic band in our DFT code, with a search for lower electronic states at its top, 6 runs (48 atoms): 296 to 5,697 s each on 16 vCPUs (AMD EPYC, Intel Xeon).", "single points in our DFT code, with searches for lower electronic states, by r²SCAN+rVV10, rev-vdW-DF2, RPBE, 5 runs (1 to 48 atoms): 61 to 1,125 s each on 16 vCPUs (AMD EPYC, Intel Xeon).", "HSE06+rVV10 single point in our DFT code, started from r²SCAN+rVV10's, with searches for lower electronic states, 3 runs (48 atoms): 31 to 53 s each on one H100.", "single points in our DFT code, with searches for lower electronic states, by r²SCAN+rVV10 (47 atoms): 99 s on 16 vCPUs (AMD EPYC).", "HSE06+rVV10 single point in our DFT code, started from r²SCAN+rVV10's, with searches for lower electronic states, 2 runs (1 to 47 atoms): 17 to 26 s each on one H200.", "r²SCAN+rVV10 relaxation of the solid metal in our DFT code (2 atoms): 21 s on 8 vCPUs (AMD EPYC)."]}